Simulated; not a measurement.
{"formula": "HfVFe4", "space_group": "F-43m", "property": "Bader charges", "method": {"name": "r²SCAN, with Bader's analysis of the density", "program": "our DFT code", "known_error": "In our tests on over 100 crystals, our DFT code's and VASP's mean charges of an element differed by 0.01 e in the median, and by about 0.3 e at most, in perchlorates, where our DFT code's match a calculation with all the electrons."}, "notes": ["A Bader charge is not an oxidation state: in a salt it's usually smaller, and in an alloy it also counts how the atoms share the space.", "Our own script averages the atoms' charges, and gives any maximum of the density on a bond between two like atoms of a non-metal or metalloid to those atoms.", "Electrons between the atoms, as in an electride, count as an atom's unless the density has a maximum there.", "The values leave out spin–orbit coupling.", "The remaining notes are on the crystal's structure and ground state.", "r²SCAN puts the magnetic metals Cr, Fe and Co too low in energy beside many of their compounds, so one that has been made can seem unstable, most of all where that element is among its competing phases.", "r²SCAN can give a metal moments that are too large, or that the real one lacks, and can choose the wrong order."], "values": {"mean_charges_e": {"Hf": 1.4, "V": 0.79, "Fe": -0.55}, "mean_basin_volumes_Å3": {"Hf": 13.9, "V": 12.3, "Fe": 13.9}}, "structure": {"cell": {"a": 6.891}, "sites": [["Hf", "4a", 0, 0, 0], ["V", "4c", 0.25, 0.25, 0.25], ["Fe", "16e", 0.6245, 0.6245, 0.6245]], "relaxed_in": "r²SCAN", "starting_structure": "a calculated one from the Alexandria database"}, "ground_state": {"method": "r²SCAN", "program": "our DFT code", "energy_above_hull_meV_per_atom": 83, "magnetic_order": "ferrimagnetic"}, "run_times": {"this_property": ["Our DFT code, r²SCAN single point with Bader charges (6 atoms, 10×10×10 k-mesh, spin-polarised): 39 s on 4 vCPUs (AMD EPYC)."]}}